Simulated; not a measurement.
{"formula": "K2PbNpCl8", "space_group": "P2/m", "property": "relaxed structure and formation energy", "method": {"name": "r²SCAN+U (U = 1 eV on Np)", "program": "dft", "known_error": "On 18 oxides and halides of Np and Pu in our tests, each left out of the fit of its elements' energies, it missed measured formation enthalpies by 0.04 eV per atom on average, but, partly against estimated enthalpies, it put some halides 0.05 to 0.27 too low."}, "notes": ["A learned potential took the relaxation's first steps, and DFT finished it. No distortion of lower symmetry was looked for, except any that an order of spins or orbitals brings, so the crystal may be unstable against one.", "The values with spin–orbit coupling rest on a further run, with no atom moved and the spins started along c. All the others leave it out. Without spin–orbit coupling, the formation energy of a compound of Pb or Bi is probably too low.", "The hull is built from a list of measured and predicted phases of these elements, in the same method. Most of those were relaxed by a learned potential and then loosely by DFT, which in a few left the potential's cell as it was.", "The energies of the metals with a U, and of O₂, F₂ and Cl₂, each have a shift that is fitted to measured formation enthalpies.", "In our tests on halides, partly against estimated enthalpies, the method favoured trivalent Np too much, by up to 0.25 eV per atom, which bears on the energy above the hull.", "A label such as Cl1 counts that element's sites, in the structure's order.", "The formation energy is relative to bcc K, fcc Pb, Np's fitted energy and Cl₂'s fitted energy.", "Our list of phases has no other structure of this formula, so none was compared.", "The moments on neptunium are the spins alone, without the orbital moment, which opposes the spin and is usually as large or larger. The real moments on neptunium, and their order, may be quite different, or they may vanish.", "Neptunium has no stable isotope, so this crystal is radioactive.", "The formation energy isn't corrected for spin–orbit coupling.", "In our tests on NpO₂ and PuO₂, the gap in r²SCAN+U was 0.9 to 1.4 eV too narrow (against the measured gaps in McCleskey et al., J. Appl. Phys. 113, 013515, 2013).", "r²SCAN+U can choose the wrong magnetic order, or give one to a crystal that really has none."], "caution": "Some of these results are doubtful; see the notes after them.", "values": {"formation_energy_eV_per_atom": -1.946, "energy_above_hull_meV_per_atom": 64, "band_gap_eV": 1.57, "gap_is_direct": false, "least_direct_gap_eV": 1.59, "density_g_per_cm3": 3.26, "volume_Å3_per_atom": 34.27, "magnetic_order": "ferromagnetic", "kind_of_order_is_decided_in_this_method": false, "net_moment_μB_per_formula_unit": 3.0, "band_gap_with_spin_orbit_eV": 1.54, "dimensions_of_bonding": 3, "is_polar": false, "nearest_neighbours_Å": {"Np–Cl": 2.6, "Pb–Cl": 2.76, "K–Cl": 2.99}, "neighbours": {"K": "6 Cl (2 at 2.99, 2 at 3.15 and 2 at 3.22 Å) [KCl₆ octahedron, angles 86 to 95°]", "Pb": "6 Cl (2 at 2.76 and 4 at 3.03 Å) [PbCl₆ octahedron, angles 72 to 108°]", "Np": "6 Cl (2 at 2.60 and 4 at 2.64 Å) [NpCl₆ octahedron, angles 85 to 95°]", "Cl1": "1 Pb at 2.76 Å and 2 K at 2.99 Å", "Cl2": "1 Np at 2.60 Å and 2 K at 3.15 Å", "Cl3": "1 Np at 2.64 Å, 1 Pb at 3.03 Å and 1 K at 3.22 Å"}, "lowest_mixture_of_other_formulas": [{"formula": "K2NpCl6", "space_group": "P2_1/c", "share_of_atoms": 0.75, "formation_energy_eV_per_atom": -2.22, "structure_is_from": "Alexandria"}, {"formula": "PbCl2", "space_group": "Pnma", "share_of_atoms": 0.25, "formation_energy_eV_per_atom": -1.383, "structure_is_from": "the Materials Project"}], "energy_above_that_mixture_meV_per_atom": 64}, "structure": {"cell": {"a": 6.59, "b": 8.784, "c": 7.106, "beta": 91.76}, "sites": [["K", "2i", 0, 0.2481, 0], ["Pb", "1g", 0.5, 0, 0.5], ["Np", "1h", 0.5, 0.5, 0.5], ["Cl", "2m", 0.2474, 0, 0.1827], ["Cl", "2n", 0.276, 0.5, 0.1927], ["Cl", "4o", 0.277, 0.2789, 0.6364]], "relaxed_in": "r²SCAN+U (U = 1 eV on Np)", "before_relaxation": {"source": "a calculated one from the Alexandria database", "space_group": "P2/m", "cell": {"a": 6.843, "b": 8.864, "c": 7.132, "beta": 92.53}, "sites": [["K", "2i", 0, 0.247, 0], ["Pb", "1g", 0.5, 0, 0.5], ["Np", "1h", 0.5, 0.5, 0.5], ["Cl", "2m", 0.2403, 0, 0.1893], ["Cl", "2n", 0.2667, 0.5, 0.2026], ["Cl", "4o", 0.2944, 0.2802, 0.645]]}}, "notes_on_the_results": {"notes": ["Through its 6 Cl, Pb shares edges with 2 Np. Through its 6 Cl, Np shares edges with 2 Pb. That count leaves out K.", "The magnetic order is undecided, since the lowest states are too close to rank with confidence.", "Occupations of the f shells' natural orbitals, out of 1 for each spin, with U = 1 eV on Np: Np, majority 1.00 × 3, 0.16, 0.14 × 2, 0.00 and minority 0.10 × 2, 0.09, 0.03 × 3, 0.00. These 5f orbitals are found without spin–orbit coupling, which would mix them, so the real states are combinations of them.", "The electrons with a U may settle in several states, and this is the lowest that a search found in this cell.", "The band gap is indirect, from the zone-boundary point k = (0.5, 0.5, 0) to the zone-boundary point k = (0, 0, 0.5). Both edges of the gap belong to the majority spin. The least direct gap within one spin lies at the zone-boundary point k = (0.5, 0.5, 0). Here k is in the reciprocal axes of the conventional cell."]}, "run_times": {"relaxation_and_ground_state": ["The learned potential PET-OMat, first guess at the structure, which DFT may not use (12 atoms): 11 s on 4 vCPUs (AMD EPYC).", "r²SCAN+U single point, 13 runs: from 32 s (12 atoms, 16 k-points, light settings) to 2.0 min (12 atoms, 24 k-points, spin-polarised) on 4 vCPUs (Intel Xeon), summing to 14 min.", "r²SCAN+U single point, 3 runs (spin-polarised): from 63 s (12 atoms, 96 k-points) to 3.1 min (24 atoms, 54 k-points) on 16 vCPUs (Intel Xeon), summing to 5.6 min.", "r²SCAN+U search for the lowest filling of the orbitals, 2 runs (12 atoms, 8 k-points, spin-polarised, light settings): 22 s to 2.6 min each on 4 vCPUs (Intel Xeon).", "r²SCAN+U relaxation (12 atoms, 24 k-points, spin-polarised, 19 steps): 5.2 min on 16 vCPUs (Intel Xeon).", "r²SCAN+U single point with band energies, 2 runs (12 atoms, 96 k-points, spin-polarised): 51 s (bands at 69 k-points) and 68 s (bands at 37 k-points) on 16 vCPUs (Intel Xeon).", "r²SCAN+U single point with band energies (12 atoms, 16 k-points, bands at 14 k-points, spin-polarised): 85 s on 4 vCPUs (Intel Xeon).", "r²SCAN+U+SOC single point with band energies (12 atoms, 16 k-points, bands at 14 k-points): 2.0 min on 16 vCPUs (Intel Xeon).", "Together these used 5.2 vCPU-hours."]}}